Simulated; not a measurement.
{"material": "amorphous Ho₂Mg₂O₅ on monolayer MoSe₂", "family": "amorphous insulators on monolayer channels", "design": {"channel": "MoSe2", "host": "Mg", "guest": "Ho", "share": 0.5, "nitrogen": 0}, "what": "one periodic stack of amorphous Ho₂Mg₂O₅ and monolayer MoSe₂, with two interfaces", "formula": "Ho30Mg30Mo12H8O79Se24", "method": "A stack is periodic, with one perfect trigonal prismatic sheet of 12 formula units between the two faces of a film of the insulator. The film was melted and quenched alone by the learned potential PET-MAD, with every mass set to 25 u, and four hydrogens on each face, which extra anions balance (two H₂O in an oxide). Restraints kept it within 21 Å, the anions apart, and each hydrogen on an anion near its face. That potential, with D3's dispersion, laid the sheet on the film and set the stack's height. Then r²SCAN+rVV10 relaxed its atoms for up to about eight steps at Γ, and r²SCAN at one other k-point lined up the sheet and the film's middle by the potentials at their atoms. The insulator's edges are medians over 6 cells of the glass alone, which PET-MAD quenched and r²SCAN relaxed. They are from PBE0 with 1/ε∞ of exact exchange, in one snapshot of PET-MAD's zero-point and 300 K vibrations. The sheet is cut from the 2H crystal, as r²SCAN+rVV10 relaxes that. Its edges are the free sheet's in HSE06, each moved as spin–orbit coupling moves r²SCAN's. The code is our DFT code, but for the crystal, the spin–orbit shifts and the glass's ε∞, which are VASP's.", "check_against_measurements": {"summary": "This method failed its check, against 20 barriers for holes by photoemission on MoS₂ and WS₂ of one or more layers. A change of insulator was 1.31 eV off (root mean square), where 0.5 was allowed and predicting no change gives 1.28. The values were 1.0 eV off, and the worst, one each of TiO₂ and ZnO, 2.5 eV. Three changes of channel on silica were 0.95 eV off, against 0.57. Six conduction edges by internal photoemission were from 0.4 eV too low to 1.4 eV too high. These figures are from before hydrogen was tethered to the anions in the melt. The channel's gap, which the barrier for electrons subtracts, is unchecked, as are the density, the permittivity and the bonds.", "properties": {}}, "known_limit": "Where our DFT code holds a lanthanide's 4f shell in the core, it uses pslibrary's PAW files with an added f projector. That projector was set by agreement with VASP, so a repeat in VASP isn't wholly independent.", "caveats": ["The barriers rest on the dipoles of the film's faces, which the potential and the assumed amount of hydrogen set, and the standard errors leave that out. The potential feels no long-range field, and nothing keeps a film unpolarised. So a stack's barriers are for the film's middle, between faces whose own can differ by 2 eV. An insulator that is grown on a sheet may meet it quite differently, and its screening of the sheet's gap isn't included.", "A stack has a gap if r²SCAN gives it over 0.3 eV at its one k-point. The others are averaged in, and the mean is unsound if they are the majority.", "The learned potential treated Ho as Y. DFT has Ho with its 4f shell in the core, so the edges leave out any 4f levels.", "By our own rule, a cell is partly crystallised if its cations' strongest Bragg peak is over half a perfect crystal's. Glassy ones have 0.15 to 0.4 of it, and some lie between.", "The hybrid's gaps of these glasses can miss those of real films by about 2 eV either way. Silica's is 9.9 eV against a measured 8.9 (Afanas'ev and Stesmans, 2000).", "The quick quench leaves defects in some films, such as molecules of water, or silicon with under four anions."], "this_stack": {"electron_barrier_ev": 2.979, "hole_barrier_ev": 0.954, "r2scan_gap_at_one_k_point_ev": 1.299}, "mean_of_all_stacks": {"electron_barrier_ev": 3.032, "hole_barrier_ev": 0.902, "percent_with_a_gap": 100.0}, "partly_crystallised": false, "strongest_bragg_peak_of_the_cations": 0.236, "closest_pair_across_without_hydrogen": {"atoms": "Se–O", "angstrom": 2.93}, "hydrogens_on_no_anion": 0, "oxygens_with_two_or_more_hydrogens": 0, "quench_ps": 14.7, "structure_from_learned_potential": {"lattice_angstrom": [[11.46, 0.0, 0.0], [-5.73, 9.924, 0.0], [0.0, 0.0, 26.245]], "sites_fractional": [["Mo", 0.1719, 0.676, 0.0547], ["Se", 0.8429, 0.3464, 0.9912], ["Se", 0.8376, 0.3435, 0.1173], ["Mo", 0.3401, 0.0117, 0.0531], ["Se", 0.0067, 0.6775, 0.9915], ["Se", 0.0058, 0.6777, 0.1176], ["Mo", 0.1724, 0.1783, 0.0554], ["Se", 0.8392, 0.8442, 0.9916], ["Se", 0.8405, 0.8456, 0.1178], ["Mo", 0.3389, 0.5103, 0.0566], ["Se", 0.007, 0.1783, 0.9918], ["Se", 0.0052, 0.1764, 0.1186], ["Mo", 0.5065, 0.8454, 0.0541], ["Se", 0.1735, 0.5082, 0.9937], ["Se", 0.1709, 0.5103, 0.1188], ["Mo", 0.5076, 0.3455, 0.0539], ["Se", 0.1728, 0.0138, 0.992], ["Se", 0.1742, 0.0109, 0.1172], ["Mo", 0.6742, 0.678, 0.0552], ["Se", 0.339, 0.3457, 0.9927], ["Se", 0.3413, 0.3437, 0.1181], ["Mo", 0.8399, 0.0115, 0.0545], ["Se", 0.5051, 0.6757, 0.9934], ["Se", 0.5075, 0.6804, 0.1181], ["Mo", 0.6741, 0.1781, 0.0531], ["Se", 0.3375, 0.8417, 0.9907], ["Se", 0.3393, 0.845, 0.116], ["Mo", 0.8392, 0.511, 0.0543], ["Se", 0.507, 0.1783, 0.9897], ["Se", 0.5082, 0.1786, 0.1156], ["Mo", 0.0061, 0.8447, 0.0545], ["Se", 0.6734, 0.5124, 0.9913], ["Se", 0.6731, 0.5104, 0.1176], ["Mo", 0.0059, 0.3428, 0.0556], ["Se", 0.6733, 0.0103, 0.9904], ["Se", 0.6723, 0.0122, 0.1169], ["Ho", 0.2952, 0.5246, 0.8487], ["O", 0.3618, 0.0089, 0.2186], ["O", 0.6035, 0.4065, 0.599], ["O", 0.482, 0.9484, 0.5768], ["O", 0.2358, 0.2471, 0.2413], ["Ho", 0.2616, 0.0555, 0.7128], ["Ho", 0.8889, 0.9616, 0.6084], ["Mg", 0.0737, 0.961, 0.4999], ["Mg", 0.494, 0.6473, 0.7294], ["Ho", 0.4624, 0.3542, 0.7881], ["Mg", 0.7196, 0.6044, 0.7202], ["O", 0.8991, 0.8833, 0.4561], ["O", 0.1134, 0.7233, 0.5871], ["Mg", 0.995, 0.4406, 0.8652], ["O", 0.0491, 0.0026, 0.2966], ["O", 0.0533, 0.5368, 0.4002], ["O", 0.8245, 0.8127, 0.6715], ["Ho", 0.9097, 0.232, 0.6774], ["O", 0.7615, 0.1602, 0.544], ["Mg", 0.9705, 0.7564, 0.429], ["Mg", 0.9542, 0.6672, 0.5337], ["O", 0.8049, 0.6254, 0.4752], ["Mg", 0.6328, 0.2527, 0.7282], ["O", 0.545, 0.8382, 0.7194], ["O", 0.3818, 0.328, 0.4588], ["Mg", 0.8527, 0.909, 0.2851], ["O", 0.0592, 0.6252, 0.6881], ["O", 0.9755, 0.2995, 0.4606], ["Mg", 0.3126, 0.9257, 0.385], ["O", 0.845, 0.3473, 0.3104], ["O", 0.0368, 0.1978, 0.6207], ["O", 0.0839, 0.3762, 0.8161], ["O", 0.5731, 0.6967, 0.4304], ["O", 0.4093, 0.9308, 0.8555], ["O", 0.1895, 0.4187, 0.5203], ["O", 0.7999, 0.3102, 0.8524], ["Ho", 0.9676, 0.3267, 0.371], ["O", 0.2804, 0.6803, 0.7911], ["O", 0.353, 0.5867, 0.3146], ["O", 0.3737, 0.7881, 0.3913], ["Ho", 0.7446, 0.4479, 0.3353], ["O", 0.2346, 0.9361, 0.784], ["O", 0.3016, 0.6922, 0.2182], ["Mg", 0.3518, 0.5764, 0.5512], ["Mg", 0.2238, 0.62, 0.3635], ["O", 0.5064, 0.6893, 0.8733], ["Ho", 0.5167, 0.7754, 0.337], ["O", 0.8054, 0.5776, 0.6591], ["O", 0.7542, 0.1259, 0.3799], ["Mg", 0.049, 0.1785, 0.2727], ["Ho", 0.737, 0.323, 0.5797], ["O", 0.3021, 0.3244, 0.8652], ["O", 0.098, 0.8855, 0.8811], ["Ho", 0.182, 0.754, 0.8517], ["Mg", 0.832, 0.2252, 0.7914], ["Ho", 0.24, 0.078, 0.8413], ["Ho", 0.5564, 0.9895, 0.653], ["O", 0.2763, 0.5549, 0.6186], ["O", 0.6844, 0.2177, 0.6591], ["Mg", 0.6409, 0.9657, 0.5432], ["O", 0.944, 0.3963, 0.6202], ["O", 0.7012, 0.7265, 0.7681], ["O", 0.1074, 0.3607, 0.3037], ["O", 0.9139, 0.4777, 0.521], ["Ho", 0.0545, 0.7993, 0.3135], ["Mg", 0.4454, 0.5046, 0.4249], ["O", 0.8706, 0.3569, 0.7367], ["Ho", 0.6557, 0.1514, 0.4532], ["Ho", 0.6997, 0.1288, 0.2992], ["Ho", 0.6693, 0.6294, 0.6114], ["O", 0.3253, 0.2989, 0.6131], ["O", 0.4377, 0.5299, 0.789], ["Mg", 0.71, 0.6733, 0.3822], ["Ho", 0.1622, 0.2754, 0.4558], ["Ho", 0.5794, 0.1311, 0.8618], ["O", 0.8497, 0.0777, 0.2719], ["O", 0.1279, 0.3708, 0.7088], ["O", 0.39, 0.9713, 0.6965], ["O", 0.5227, 0.5599, 0.5398], ["Mg", 0.1243, 0.5794, 0.6243], ["Mg", 0.6116, 0.6463, 0.8293], ["O", 0.0289, 0.1466, 0.3931], ["O", 0.1627, 0.6842, 0.3012], ["O", 0.6783, 0.4367, 0.7578], ["Mg", 0.2153, 0.3745, 0.6429], ["O", 0.6242, 0.1113, 0.7813], ["O", 0.7368, 0.8392, 0.3471], ["Mg", 0.198, 0.5482, 0.2676], ["O", 0.8577, 0.7405, 0.2619], ["O", 0.6617, 0.514, 0.8531], ["Ho", 0.4499, 0.3238, 0.5377], ["Mg", 0.1015, 0.2522, 0.7677], ["O", 0.9915, 0.5797, 0.8178], ["Mg", 0.1761, 0.1287, 0.5907], ["Ho", 0.0944, 0.526, 0.7529], ["Ho", 0.0014, 0.7647, 0.6466], ["Mg", 0.3359, 0.8531, 0.2635], ["O", 0.6456, 0.9476, 0.4688], ["Ho", 0.3501, 0.1467, 0.2761], ["O", 0.8723, 0.6642, 0.3641], ["O", 0.1099, 0.9894, 0.6476], ["Ho", 0.4206, 0.8993, 0.7701], ["O", 0.5675, 0.4855, 0.3734], ["O", 0.8841, 0.7656, 0.5735], ["Mg", 0.2792, 0.3954, 0.3346], ["Mg", 0.4656, 0.7865, 0.4531], ["O", 0.6956, 0.8407, 0.569], ["O", 0.617, 0.2934, 0.5076], ["O", 0.2594, 0.0624, 0.5388], ["Ho", 0.8223, 0.9906, 0.4101], ["O", 0.2553, 0.4558, 0.4065], ["Mg", 0.7939, 0.4697, 0.8167], ["O", 0.4527, 0.2456, 0.7148], ["Ho", 0.7109, 0.7393, 0.4987], ["O", 0.1237, 0.9033, 0.3907], ["Ho", 0.7652, 0.9139, 0.7286], ["O", 0.1689, 0.5842, 0.8917], ["O", 0.553, 0.2508, 0.3114], ["O", 0.4536, 0.0736, 0.4255], ["Ho", 0.1085, 0.5373, 0.4766], ["O", 0.7691, 0.021, 0.6568], ["O", 0.5236, 0.9241, 0.2899], ["O", 0.324, 0.7075, 0.505], ["O", 0.2839, 0.9581, 0.313], ["O", 0.297, 0.2301, 0.3485], ["O", 0.7081, 0.3431, 0.4083], ["O", 0.2241, 0.1799, 0.7738], ["Mg", 0.8728, 0.4659, 0.6797], ["O", 0.5453, 0.5504, 0.6811], ["O", 0.9051, 0.1218, 0.7562], ["Mg", 0.7676, 0.4467, 0.4702], ["O", 0.0408, 0.1047, 0.5296], ["O", 0.0964, 0.7934, 0.4883], ["Ho", 0.4739, 0.2631, 0.3946], ["O", 0.4555, 0.2082, 0.8439], ["Mg", 0.4818, 0.3622, 0.6574], ["Ho", 0.2809, 0.8752, 0.5406], ["Ho", 0.9823, 0.2671, 0.5476], ["Mg", 0.127, 0.0637, 0.363], ["H", 0.3886, 0.02, 0.1837], ["H", 0.3757, 0.6972, 0.1994], ["H", 0.2582, 0.2915, 0.2087], ["H", 0.8554, 0.7244, 0.2259], ["H", 0.3511, 0.3347, 0.8963], ["H", 0.5254, 0.7516, 0.9007], ["H", 0.6469, 0.4937, 0.8889], ["H", 0.0395, 0.8651, 0.91]]}, "structure_after_r2scan": {"lattice_angstrom": [[11.46, 0.0, 0.0], [-5.73, 9.924, 0.0], [0.0, 0.0, 26.245]], "sites_fractional": [["Mo", 0.2419, 0.6944, 0.0509], ["Se", 0.9103, 0.3635, 0.9869], ["Se", 0.9088, 0.3619, 0.1136], ["Mo", 0.4076, 0.028, 0.0502], ["Se", 0.0764, 0.6967, 0.9877], ["Se", 0.0758, 0.6955, 0.1146], ["Mo", 0.2414, 0.1952, 0.0508], ["Se", 0.9068, 0.8613, 0.9888], ["Se", 0.9093, 0.8633, 0.1148], ["Mo", 0.4089, 0.529, 0.0519], ["Se", 0.0748, 0.1948, 0.9872], ["Se", 0.0751, 0.1959, 0.1143], ["Mo", 0.575, 0.8624, 0.0511], ["Se", 0.2446, 0.5289, 0.9877], ["Se", 0.2407, 0.5279, 0.1147], ["Mo", 0.5758, 0.3621, 0.0504], ["Se", 0.2413, 0.0292, 0.9872], ["Se", 0.242, 0.0294, 0.1142], ["Mo", 0.7416, 0.6949, 0.0521], ["Se", 0.4088, 0.3635, 0.9879], ["Se", 0.4089, 0.3608, 0.1143], ["Mo", 0.9081, 0.0295, 0.0511], ["Se", 0.576, 0.6951, 0.9888], ["Se", 0.5752, 0.6966, 0.1154], ["Mo", 0.7424, 0.1955, 0.0499], ["Se", 0.408, 0.8604, 0.9872], ["Se", 0.4074, 0.862, 0.1141], ["Mo", 0.9092, 0.5295, 0.0506], ["Se", 0.5746, 0.1944, 0.9864], ["Se", 0.5758, 0.195, 0.1131], ["Mo", 0.0757, 0.8627, 0.0512], ["Se", 0.7425, 0.5303, 0.9876], ["Se", 0.7421, 0.5274, 0.1145], ["Mo", 0.0763, 0.3624, 0.0504], ["Se", 0.7412, 0.0277, 0.9871], ["Se", 0.7415, 0.0302, 0.1143], ["Ho", 0.2534, 0.5009, 0.8478], ["O", 0.3809, 0.0242, 0.2214], ["O", 0.5755, 0.391, 0.5971], ["O", 0.4649, 0.9443, 0.5784], ["O", 0.2305, 0.2408, 0.2384], ["Ho", 0.234, 0.0435, 0.7104], ["Ho", 0.8622, 0.9431, 0.6164], ["Mg", 0.0835, 0.9745, 0.492], ["Mg", 0.4612, 0.631, 0.7279], ["Ho", 0.4299, 0.3399, 0.7852], ["Mg", 0.6925, 0.598, 0.7194], ["O", 0.8943, 0.8889, 0.4584], ["O", 0.0903, 0.7141, 0.5892], ["Mg", 0.9583, 0.4254, 0.8653], ["O", 0.0523, 0.011, 0.2998], ["O", 0.0488, 0.5366, 0.4023], ["O", 0.8036, 0.8016, 0.6791], ["Ho", 0.88, 0.218, 0.676], ["O", 0.7463, 0.161, 0.5428], ["Mg", 0.9632, 0.7591, 0.4306], ["Mg", 0.9343, 0.6688, 0.5343], ["O", 0.7891, 0.6307, 0.473], ["Mg", 0.6062, 0.2424, 0.7272], ["O", 0.5113, 0.824, 0.7203], ["O", 0.3669, 0.3201, 0.4606], ["Mg", 0.8552, 0.9171, 0.2892], ["O", 0.0289, 0.6089, 0.6888], ["O", 0.9581, 0.2983, 0.4609], ["Mg", 0.3131, 0.9327, 0.3871], ["O", 0.8405, 0.349, 0.3117], ["O", 0.0044, 0.176, 0.6193], ["O", 0.0448, 0.3578, 0.8159], ["O", 0.5681, 0.7044, 0.4322], ["O", 0.3806, 0.9108, 0.8538], ["O", 0.1657, 0.421, 0.5218], ["O", 0.7625, 0.2952, 0.8522], ["Ho", 0.962, 0.3302, 0.3719], ["O", 0.2433, 0.6629, 0.7918], ["O", 0.3593, 0.5984, 0.3162], ["O", 0.372, 0.7954, 0.394], ["Ho", 0.7424, 0.4504, 0.3383], ["O", 0.2061, 0.9237, 0.7819], ["O", 0.2975, 0.6995, 0.2188], ["Mg", 0.3328, 0.5713, 0.5524], ["Mg", 0.2242, 0.623, 0.369], ["O", 0.4574, 0.6639, 0.8775], ["Ho", 0.5188, 0.7818, 0.3438], ["O", 0.7761, 0.5629, 0.6586], ["O", 0.7511, 0.1287, 0.3804], ["Mg", 0.0542, 0.1869, 0.2764], ["Ho", 0.7209, 0.3199, 0.5778], ["O", 0.2604, 0.3034, 0.8653], ["O", 0.0761, 0.8754, 0.8807], ["Ho", 0.1508, 0.737, 0.8506], ["Mg", 0.8025, 0.2127, 0.7911], ["Ho", 0.2076, 0.0633, 0.8376], ["Ho", 0.5326, 0.9821, 0.6543], ["O", 0.2535, 0.5443, 0.6204], ["O", 0.6617, 0.2085, 0.6583], ["Mg", 0.6264, 0.9671, 0.5448], ["O", 0.9212, 0.3838, 0.6201], ["O", 0.6588, 0.709, 0.7697], ["O", 0.1123, 0.3703, 0.307], ["O", 0.8905, 0.4783, 0.5223], ["Ho", 0.054, 0.8073, 0.317], ["Mg", 0.4473, 0.5092, 0.434], ["O", 0.8394, 0.3422, 0.7363], ["Ho", 0.6563, 0.1563, 0.4532], ["Ho", 0.7004, 0.1308, 0.301], ["Ho", 0.6386, 0.6087, 0.6084], ["O", 0.2973, 0.2843, 0.6136], ["O", 0.3952, 0.5095, 0.7878], ["Mg", 0.7107, 0.6774, 0.3881], ["Ho", 0.1554, 0.2872, 0.457], ["Ho", 0.5447, 0.1154, 0.8574], ["O", 0.8532, 0.0864, 0.2744], ["O", 0.0943, 0.355, 0.7084], ["O", 0.3612, 0.9596, 0.6951], ["O", 0.5067, 0.562, 0.5372], ["Mg", 0.0991, 0.5664, 0.625], ["Mg", 0.566, 0.6284, 0.8304], ["O", 0.0273, 0.1564, 0.3942], ["O", 0.1638, 0.694, 0.3056], ["O", 0.6457, 0.425, 0.7576], ["Mg", 0.189, 0.3611, 0.6431], ["O", 0.5902, 0.0954, 0.7794], ["O", 0.7399, 0.8462, 0.3514], ["Mg", 0.2007, 0.56, 0.2719], ["O", 0.8691, 0.7558, 0.2627], ["O", 0.6173, 0.4951, 0.8532], ["Ho", 0.4216, 0.2897, 0.5368], ["Mg", 0.0685, 0.2356, 0.767], ["O", 0.958, 0.5661, 0.8182], ["Mg", 0.1511, 0.1159, 0.5892], ["Ho", 0.0589, 0.5084, 0.7526], ["Ho", 0.9724, 0.7477, 0.6478], ["Mg", 0.3394, 0.8622, 0.268], ["O", 0.6405, 0.9494, 0.4704], ["Ho", 0.3501, 0.1538, 0.2788], ["O", 0.8729, 0.67, 0.3649], ["O", 0.0826, 0.9733, 0.6458], ["Ho", 0.3848, 0.8822, 0.768], ["O", 0.5687, 0.489, 0.3808], ["O", 0.8527, 0.7492, 0.5776], ["Mg", 0.2858, 0.4091, 0.3396], ["Mg", 0.455, 0.7878, 0.4569], ["O", 0.681, 0.8422, 0.5708], ["O", 0.6007, 0.2885, 0.5062], ["O", 0.2547, 0.0596, 0.54], ["Ho", 0.8223, 0.9986, 0.4127], ["O", 0.2623, 0.4704, 0.4099], ["Mg", 0.7586, 0.4585, 0.8172], ["O", 0.4239, 0.2319, 0.7139], ["Ho", 0.7027, 0.7501, 0.5004], ["O", 0.123, 0.9148, 0.3962], ["Ho", 0.7302, 0.8998, 0.7317], ["O", 0.1326, 0.5662, 0.8928], ["O", 0.5496, 0.2615, 0.3137], ["O", 0.4561, 0.0814, 0.4251], ["Ho", 0.0854, 0.5365, 0.4803], ["O", 0.7399, 0.0055, 0.6605], ["O", 0.5258, 0.926, 0.2938], ["O", 0.3051, 0.7068, 0.5072], ["O", 0.2811, 0.9661, 0.3152], ["O", 0.2987, 0.2391, 0.349], ["O", 0.7077, 0.3464, 0.4091], ["O", 0.1943, 0.1662, 0.7713], ["Mg", 0.8428, 0.4501, 0.6784], ["O", 0.5185, 0.5383, 0.6796], ["O", 0.8726, 0.1063, 0.757], ["Mg", 0.7471, 0.4495, 0.4711], ["O", 0.0554, 0.1245, 0.5218], ["O", 0.084, 0.7907, 0.4905], ["Ho", 0.4717, 0.2688, 0.3962], ["O", 0.4208, 0.1921, 0.8407], ["Mg", 0.4554, 0.3492, 0.6562], ["Ho", 0.2609, 0.8627, 0.5445], ["Ho", 0.9655, 0.2551, 0.546], ["Mg", 0.1291, 0.0753, 0.3658], ["H", 0.4336, 0.0413, 0.1911], ["H", 0.3807, 0.7071, 0.2072], ["H", 0.267, 0.3127, 0.2139], ["H", 0.8755, 0.7494, 0.2264], ["H", 0.3154, 0.3149, 0.8949], ["H", 0.46, 0.746, 0.8877], ["H", 0.5968, 0.4659, 0.8881], ["H", 0.0099, 0.8528, 0.9071]]}, "definitions": "The barrier for holes is the channel's valence edge less the insulator's, and that for electrons is the insulator's conduction edge less the channel's. By our own rule, the glass's valence edge passes over one filled level for every 20 anions, which in oxides usually puts it 0.2 to 0.7 eV under the highest, and with nitrogen can put it further. Its conduction edge passes over up to as many empty levels that are spread over fewer than ten atoms.", "run_times": ["r²SCAN and HSE06 on the channel in our DFT code, 2 runs (3 to 12 atoms): 10 to 58 s each on 16 vCPUs (AMD EPYC).", "melt, quench and vibrations of the glass with PET-MAD, 6 runs (108 atoms): 974 to 2,386 s each on 4 vCPUs (AMD EPYC, Intel Xeon).", "r²SCAN relaxation of the glass in our DFT code, 6 runs (108 atoms): 104 to 237 s each on 16 vCPUs (AMD EPYC).", "levels of the glass in our DFT code, once with HSE06 and twice with dielectric-dependent PBE0, 6 runs (108 atoms): 249 to 486 s each on 16 vCPUs (AMD EPYC, Intel Xeon).", "melt and quench of the film with PET-MAD, 16 runs (147 atoms): 894 to 2,949 s each on 4 vCPUs (AMD EPYC, Intel Xeon).", "relaxation of the sheet on the film with PET-MAD and D3, 16 runs (183 atoms): 288 to 731 s each on 4 vCPUs (AMD EPYC, Intel Xeon).", "r²SCAN+rVV10 relaxation of the stack in our DFT code, 16 runs (183 atoms): 102 to 398 s each on 16 vCPUs (AMD EPYC, Intel Xeon)."]}